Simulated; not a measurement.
{"formula": "CaLaCrTaO6", "space_group": "Pc", "property": "magnetic ground state among collinear orders", "method": {"name": "r²SCAN+U (U = 1 eV on Cr)", "program": "dft", "known_error": "On oxides and halides with a U in our tests, it told rightly whether a magnet has a net moment or is an antiferromagnet in 158 of 184, missed measured ordered moments by 0.3 μB on average, and gave an order to 10 of 11 that really have none. Its competing phases and elements may have used any of our builds. Put on one zero, their energies agreed within 0.13 meV per atom in nine of ten, but about one magnetic run in fifty ended in another state."}, "notes": ["The moments are spins alone, and a site's is that within a sphere whose radius is about 0.4 of its atom's shortest bond.", "The values with spin–orbit coupling rest on a further run, with no atom moved and the spins started along c. All the others leave it out.", "In our tests on oxides, the gap in r²SCAN with a U missed measured ones by 0.5 eV on average, and was about as often too wide as too narrow."], "caution": "Some of these results are doubtful; see the notes after them.", "values": {"magnetic_order": "antiferromagnetic", "kind_of_order_is_decided_in_this_method": true, "net_moment_μB_per_formula_unit": 0.0, "site_moments_μB": {"Cr": [3.05, -3.05]}, "with_spin_orbit": {"sizes_of_spin_moments_μB": {"Cr": 3.05}}, "without_it_on_the_same_k_points": {"sizes_of_spin_moments_μB": {"Cr": 3.05}}, "list_of_orders": [{"order": "the ground state's order (spins opposed in all of the Cr–Cr pairs at 5.44 Å, all at 5.57 Å, none at 5.73 Å, all at 5.75 Å and all at 5.77 Å)", "energy_meV_per_magnetic_atom": -7.1}, {"order": "spins opposed in all of the Cr–Cr pairs at 5.44 Å, all at 5.57 Å, all at 5.73 Å, none at 5.75 Å and none at 5.77 Å", "energy_meV_per_magnetic_atom": -7.0}, {"order": "spins opposed in all of the Cr–Cr pairs at 5.44 Å, none at 5.57 Å, none at 5.73 Å, none at 5.75 Å and all at 5.77 Å", "energy_meV_per_magnetic_atom": -6.7}, {"order": "spins opposed in none of the Cr–Cr pairs at 5.44 Å, all at 5.57 Å, half at 5.73 Å, half at 5.75 Å and half at 5.77 Å", "energy_meV_per_magnetic_atom": -6.4}, {"order": "parallel spins", "energy_meV_per_magnetic_atom": 0}]}, "structure": {"cell": {"a": 5.443, "b": 5.569, "c": 10.038, "beta": 122.27}, "sites": [["Ca", "2a", 0, 0.2034, 0], ["La", "2a", 0.4506, 0.2894, 0.4918], ["Cr", "2a", 0.2186, 0.2522, 0.7452], ["Ta", "2a", 0.7205, 0.2472, 0.2443], ["O", "2a", 0.0519, 0.0328, 0.2951], ["O", "2a", 0.3879, 0.458, 0.1977], ["O", "2a", 0.4461, 0.0306, 0.683], ["O", "2a", 0.6153, 0.2868, 0.026], ["O", "2a", 0.8431, 0.2063, 0.468], ["O", "2a", 0.9922, 0.4697, 0.8105]], "relaxed_in": "r²SCAN+U (U = 1 eV on Cr)", "starting_structure": "a calculated one from the Materials Project"}, "ground_state": {"method": "r²SCAN+U", "program": "dft", "energy_above_hull_meV_per_atom": 70}, "notes_on_the_results": {"notes": ["By their coarse meshes of k-points, the list's energies can be several meV off.", "The lowest calculated mixture of competing phases rests on the fitted energy of Cr, with which that metal's compounds are usually off by 0.1 eV for each of its atoms, and seldom by over 0.3. Alloys and other metal-rich compounds of Cr are left out in r²SCAN+U, and one of them might lower the mixture.", "Spins are opposed in all of the Cr–Cr pairs at 5.44 Å and in all at 5.57 Å. The spins form (110) layers 1.8 Å apart, two up and two down.", "This is the lowest state found from 12 collinear starts. The list's distances and energies, per Cr, are from rougher runs with fewer k-points, on the structure relaxed from parallel spins. With the full k-points, and relaxed only where that promised a gain, this state lies 7.1 meV per Cr below parallel spins. Relaxing this order promised next to no gain, so its structure is the one to which the parallel start relaxed. The list leaves out further states, from −5.0 up.", "The electrons with a U may settle in several states, and this is the lowest that a search found in this cell."]}}